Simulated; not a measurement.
{"property": "how strain changes a point defect's energies", "host": "B2 NiAl", "formula": "NiAl", "defect": "Sc on a site of Al", "symbol": "Sc_Al", "method": "Plane-wave PAW DFT, in a supercell of 128 sites with 6×6×6 k-points, Methfessel–Paxton smearing of 0.2 eV and the defect's own symmetry, at 0 K and without vibrations, dispersion or spin–orbit coupling. It started on that site and was rattled and relaxed, and no other site was searched. PBEsol relaxed the atoms to 0.005 eV/Å without strain, and to 0.01 at each strain of the series. r²SCAN and RPBE each moved the atoms again, without strain. Each method has its own lattice and elastic constants, and its cutoff's middle is 390 eV in PBEsol, 570 eV in r²SCAN and 390 eV in RPBE. Each relaxed cell was searched for lower electronic states of that symmetry. A strained one starts from the unstrained structure and magnetic order, so another form may come lower under strain. Dipoles come from the stress less the perfect supercell's, averaged over the defect's own symmetry.", "known_error": "On about 4×4×4 k-points the main method (PBEsol, or RPBE in Fe, Co and Ni) missed 63 measured volumes of solutes and vacancies in elemental metals by just over 25% of their mean size on average, with every clear sign right, which narrowly fails a mark that was set beforehand. It was worst in iron and for both vacancies that were checked, whose contractions came out about twice the measured ones. No compound was checked. The series' departures from straight lines depend on the k-mesh, and are unsure.", "definitions": "Strain and stress are positive in tension. The conventional cell's a lies along x and its b in the plane of x and y, and tensors are listed as xx, yy, zz, yz, xz and xy. The elastic dipole is minus the formation energy's slope in the strain, with the atoms' chemical potentials fixed. The relaxation volume is that energy's slope in the pressure, where 1 Å³ is 6.24 meV/GPa. It's the crystal's change of volume at a fixed number of sites. An atom's listed neighbours are only its nearest, and may leave out bonds that are over about a tenth longer. Under biaxial strain the crystal is a film on the named plane with a free face, and under uniaxial stress a bar along the named direction with free sides, both by linear elasticity.", "notes": [], "host_crystal": {"space_group": "Pm-3m", "a_b_c_Å": {"PBEsol": [2.862, 2.862, 2.862], "r²SCAN": [2.864, 2.864, 2.864], "RPBE": [2.916, 2.916, 2.916]}, "volume_per_atom_Å3": {"PBEsol": 11.72, "r²SCAN": 11.74, "RPBE": 12.4}, "bulk_modulus_GPa": {"PBEsol": 173, "r²SCAN": 176, "RPBE": 149}, "elastic_constants_in_PBEsol_GPa": {"C11": 225, "C12": 147, "C44": 128}}, "structure_in_PBEsol": {"point_group_within_0.04_Å": "m-3m", "in_words": "One Sc has 8 Ni at 2.55 Å, and lies on a site of Al, which in the perfect crystal has 8 neighbours at a mean 2.48 Å.", "nearest_atoms_Å": ["Sc 0.00 0.00 0.00", "Ni -1.47 -1.47 -1.47", "Ni -1.47 -1.47 1.47", "Ni 1.47 -1.47 -1.47", "Ni 1.47 -1.47 1.47", "Ni -1.47 1.47 -1.47", "Ni 1.47 1.47 -1.47", "Ni -1.47 1.47 1.47", "Ni 1.47 1.47 1.47"]}, "Bader_charges_and_volumes_in_PBEsol": "Sc +1.35 e and 9.5 Å³; the perfect host's Al +1.74 e and 6.2 Å³; the perfect host's Ni -1.74 e and 17.2 Å³", "elastic_dipole_eV": {"PBEsol": [7.4, 7.4, 7.4, 0.0, 0.0, 0.0], "r²SCAN": [8.2, 8.2, 8.2, 0.0, 0.0, 0.0], "RPBE": [7.4, 7.4, 7.4, 0.0, 0.0, 0.0]}, "relaxation_volume_Å3": {"PBEsol": 6.9, "r²SCAN": 7.4, "RPBE": 7.9}, "slopes_of_the_formation_energy": {"meV_per_%_of_biaxial_strain": {"(0 0 1)": {"PBEsol": -51, "r²SCAN": -59, "RPBE": -51}}, "meV_per_%_of_strain_under_uniaxial_stress": {"[1 0 0]": {"PBEsol": -16, "r²SCAN": -18, "RPBE": -15}}}, "agreement_of_the_methods": "Each of the defect's volumes and slopes has 3 methods. Of the 3 that aren't close to zero, they agree on every sign, and their range is a median 14% of the largest size.", "series_in_PBEsol": {"hydrostatic_pressure": {"volume_change_%": [-1.5, 0.0, 1.5], "pressure_GPa": [2.68, 0.0, -2.5], "defect": {"change_in_formation_energy_meV": [113, 0, -109], "mean_distance_from_Sc_to_its_8_nearest_Ni_Å": [2.539, 2.552, 2.565]}}, "biaxial_strain_on_(0 0 1)": {"strain_%": [-2.0, -1.0, 0.0, 1.0, 2.0], "stress_GPa": [-3.42, -1.75, 0.0, 1.86, 3.87], "volume_change_per_unit_strain": 0.69, "defect": {"change_in_formation_energy_meV": [118, 56, 0, -46, -83], "mean_distance_from_Sc_to_its_8_nearest_Ni_Å": [2.539, 2.545, 2.552, 2.559, 2.567]}}, "uniaxial_stress_along_[1 0 0]": {"strain_%": [-1.0, 0.0, 1.0], "stress_GPa": [-1.16, 0.0, 1.02], "volume_change_per_unit_strain": 0.21, "defect": {"change_in_formation_energy_meV": [18, 0, -14], "mean_distance_from_Sc_to_its_8_nearest_Ni_Å": [2.55, 2.552, 2.554]}}}, "run_times": ["PBEsol relaxation, in the DFT code (128 atoms): 66 s on 32 vCPUs (AMD EPYC 9755).", "PBEsol relaxation and search for lower states of the perfect supercell, in the DFT code (128 atoms): 56 s on 32 vCPUs (AMD EPYC).", "PBEsol relaxation and search for lower states, in the DFT code (128 atoms): 167 s on 32 vCPUs (Intel Xeon).", "PBEsol relaxations and searches for lower states under strain of the perfect supercell, in the DFT code, 3 runs (128 atoms): 116 to 393 s each on 32 vCPUs (AMD EPYC).", "PBEsol relaxations and searches for lower states under strain, in the DFT code, 3 runs (128 atoms): 256 to 584 s each on 32 vCPUs (AMD EPYC, Intel Xeon).", "r²SCAN relaxation and search for lower states of the perfect supercell, in the DFT code (128 atoms): 123 s on 32 vCPUs (AMD EPYC).", "r²SCAN relaxation and search for lower states, in the DFT code (128 atoms): 645 s on 32 vCPUs (Intel Xeon).", "RPBE relaxation and search for lower states of the perfect supercell, in the DFT code (128 atoms): 76 s on 32 vCPUs (AMD EPYC).", "RPBE relaxation and search for lower states, in the DFT code (128 atoms): 113 s on 32 vCPUs (AMD EPYC)."]}